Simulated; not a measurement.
{"formula": "Sr4Fe6O13", "space_group": "Iba2", "property": "orbital make-up of the electronic states", "method": {"name": "r²SCAN+U (U = 2.5 eV on Fe), with Löwdin's projections of the states", "program": "our DFT code", "known_error": "In our tests on eleven compounds of Cr to Ni, VASP's U, which acts on other orbitals than our DFT code's, gave the d states 1 to 9 points more of the valence edge, in one made the lowest empty state another band's, and moved the d states' centre up by up to 0.4 eV and the anion's p down by up to 0.6 in the five where those were compared, while another choice of orbitals often changes a share by 10 to 60% of itself."}, "notes": ["Our DFT code projects the states on free atoms' orbitals, made orthogonal by Löwdin's method, and our own script averages over energy, so counts and shares are approximate.", "A shell's centre is the mean energy of the middle 80% of its filled states, over all its element's atoms, and its marks are the means around their 10% and 90% points. Its count includes its share of the bonds, so a formally empty shell has one too.", "What a shell has below the lowest energy that is counted, as in the 2s bands of N, O and F, is left out, so its count can be short.", "Energies are from the valence-band top, and states are counted down to −12 eV. A shell may have gaps between its marks, so its centre is a mean and needn't be a level. Weight in a distant band can pull a mark far out, and the centre too.", "The U lowers the filled states of the shell that it acts on and raises the empty ones, so these figures depend on its size.", "The shares of the highest filled and the lowest empty state are means over any states that are degenerate with them. Those within 0.3 eV can differ, since a flatter band nearby can outweigh that state.", "The rest of the states lies in shells that aren't named, such as most elements' outer s, or in no orbital, as between the atoms. Most metals' empty p shells aren't projected on, so their neighbours' counts and shares take in part of that weight.", "The empty d shell of Sr is projected on for the shares, and not for the counts.", "The d shell of Sr is wide enough to take in part of the neighbours' states, so its weight in the filled states can be too high.", "The remaining notes are on the crystal's structure and ground state.", "In our tests on oxides, the gap in r²SCAN with a U missed measured ones by 0.5 eV on average, and was about as often too wide as too narrow.", "r²SCAN+U can choose the wrong magnetic order, or give one to a crystal that really has none."], "structure": {"cell": {"a": 10.945, "b": 19.774, "c": 5.384}, "sites": [["Sr", "8c", 0.1237, 0.1556, 0], ["Sr", "8c", 0.1309, 0.3374, 0.0085], ["Fe", "8c", 0.1036, 0.4519, 0.4936], ["Fe", "8c", 0.123, 0.2555, 0.5078], ["Fe", "8c", 0.1293, 0.0334, 0.4236], ["O", "4a", 0, 0, 0.1951], ["O", "8c", 0.0035, 0.2419, 0.2514], ["O", "8c", 0.0755, 0.4539, 0.1392], ["O", "8c", 0.1144, 0.3563, 0.524], ["O", "8c", 0.1303, 0.1242, 0.5003], ["O", "8c", 0.2234, 0.036, 0.0975], ["O", "8c", 0.2475, 0.2466, 0.7612]], "relaxed_in": "r²SCAN+U (U = 2.5 eV on Fe)", "starting_structure": "a calculated one from the Materials Project"}, "values": {"filled_shells": {"Fe 3d": {"electrons_per_atom": 5.7, "centre_eV": -6.16, "lower_mark_eV": -7.6, "upper_mark_eV": -2.3}, "O 2p": {"electrons_per_atom": 5.2, "centre_eV": -3.2, "lower_mark_eV": -6.1, "upper_mark_eV": -1.5}}, "shares_within_0.3_eV_of_the_valence_band_top_percent": {"O 2p": 70, "Fe 3d": 26, "the rest": 4}, "shares_within_0.3_eV_of_the_conduction_band_bottom_percent": {"Fe 3d": 88, "O 2p": 9, "Sr 4d": 1, "the rest": 2}, "shares_of_the_highest_filled_state_percent": {"O 2p": 73, "Fe 3d": 24, "the rest": 3}, "shares_of_the_lowest_empty_state_percent": {"Fe 3d": 89, "O 2p": 8, "Sr 4d": 1, "the rest": 2}}, "ground_state": {"method": "r²SCAN+U", "program": "our DFT code", "energy_above_hull_meV_per_atom": 26, "magnetic_order": "antiferromagnetic"}, "run_times": {"this_property": ["Our DFT code, r²SCAN+U single point with density of states, 2 runs (92 atoms, 45 k-points, 165-point k-mesh for the density of states, spin-polarised): 24 to 25 min each on 16 vCPUs (AMD EPYC).", "Of these, the runs added for the analysis of the shells (methods run: r²SCAN+U) used 6.4 vCPU-hours.", "Of these, the runs added for the analysis of the band edges (methods run: r²SCAN+U) used 6.8 vCPU-hours.", "A calculation may also rest on runs that weren't added for it."]}}